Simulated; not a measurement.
{"formula": "Ca5SeS4", "space_group": "C2/m", "property": "point defect", "of": {"defect": "Li on Ca's site", "site": ["Ca", "4i", 0.3968, 0, 0.6038]}, "method": {"name": "r²SCAN supercell at one k-point, searched from several starting structures in PBEsol, corrected for its size, and set against HSE06's band edges", "program": "VASP 6.6.1, with our DFT code for the band edges and the permittivity, and pydefect 0.10.1 for the correction", "known_error": "Twenty-four acceptors' levels were 0.26 eV from measured ones on average, and mostly too deep, and localised holes were up to 0.8 eV too deep; formation energies were 0.5 eV off for Schottky and Frenkel pairs, nearly all in halides, and a like calculation of neutral oxygen vacancies was 0.8 eV off."}, "notes": ["Charges from +1 to −1 were calculated, in a supercell of 50 atoms whose images lie 10.0 Å apart. There, at one mean-value k-point, away from Γ, VASP relaxed twelve defect structures with PBEsol, and then, with r²SCAN, the best at each charge that the defect held. A relaxation stops, often at its first step in the second functional, once it is predicted to gain under 4 meV more in the first or 8 meV in the second, and that gain is counted. One that runs out of steps may have up to 50 meV left. The size correction (after Kumagai and Oba) uses a static permittivity of 10.9 to 11.0 by axis. Of three sites it is on the one that is lowest at a charge of −1, by 0.02 and 0.03 eV in PBEsol. Its other charges were started only there, and on another site its levels may differ.", "The remaining notes are on the crystal's structure and ground state.", "The gap in r²SCAN is typically 20 to 30% too narrow, by our tests."], "caution": "Some of these results are doubtful; see the notes after them.", "values": {"host_band_gap_eV": 3.23, "stable_charges": [0, -1], "further_charges_may_be_stable": true, "transition_levels": [{"charges": "0/-1", "above_valence_band_eV": 0.56, "below_conduction_band_eV": 2.67, "kind": "hole localised at the defect"}], "formation_energy_with_fermi_level_at_valence_band_top_eV": {"+1": 1.77, "0": 1.21, "-1": 1.78}, "formation_energy_with_fermi_level_in_mid_gap_eV": 0.16, "growth_for_these_energies": {"favours_the_defect": "most", "chemical_potentials_from_elements_at_0_K_eV": {"Li": -2.14, "Ca": -4.65}, "in_equilibrium_with": ["the phases into which the crystal would decompose, in its place", "elemental Se", "solid CaSe from the Materials Project", "solid Li₂Se from the Materials Project"]}, "unpaired_electrons": {"0": 1, "-1": 0}, "capture_of_a_carrier": {"charge_before": 0, "captures": "electron", "zero_phonon_line_eV": 2.67, "relaxation_energy_eV": 0.51, "mean_phonon_energy_meV": 27, "huang_rhys_factor": 18.8, "classical_barrier_to_nonradiative_capture_eV": 2.27, "emission_peak_if_radiative_eV": 2.16, "emission_width_at_300_K_eV": 0.4}}, "structure": {"cell": {"a": 13.471, "b": 4.06, "c": 9.952, "beta": 119.5}, "sites": [["Ca", "2a", 0, 0, 0], ["Ca", "4i", 0.2022, 0, 0.805], ["Ca", "4i", 0.3968, 0, 0.6038], ["Se", "2c", 0, 0, 0.5], ["S", "4i", 0.2004, 0, 0.298], ["S", "4i", 0.4006, 0, 0.0993]], "relaxed_in": "r²SCAN", "starting_structure": "a calculated one from the Alexandria database"}, "ground_state": {"method": "r²SCAN", "program": "our DFT code", "energy_above_hull_meV_per_atom": 6, "magnetic_order": "none"}, "notes_on_the_results": {"notes": ["Aligned by the mean electrostatic potential, HSE06's valence-band top lies 0.36 eV below r²SCAN's, and its conduction-band bottom 0.21 eV above r²SCAN's, whose gap is 2.66 eV with the supercell's settings. Unless it is said below, a deep level stays put while those edges move, so its depth changes by that edge's shift.", "At the level (0/−1) the hole is localised on a pair of Se that were 4.03 Å apart. Its energy is taken from the orbital that it empties, in the distorted cell with that orbital filled, since r²SCAN would spread it out, and moves with the valence-band top from r²SCAN to HSE06. It isn't known whether the defect can turn positive, since no starting structure put a second hole into the first one's distortion.", "At a charge of −1, it has 4 S at 2.82 to 2.95 Å and 2 Se at 2.90 to 2.93 Å, where Ca had 4 S at 2.84 to 2.89 Å and 2 Se at 2.92 Å. At a charge of 0 the defect has the localised hole. It is shared by two Se, which close from 4.03 to 3.75 Å and hold 38% of its orbital each.", "At a charge of +1 it or the atoms near it can rearrange, but the best such structure that was found misses being stable by 0.56 eV where it comes nearest: it has 4 S at 2.54 to 3.03 Å and 2 Se at 2.58 Å, where Ca had 4 S at 2.84 to 2.89 Å and 2 Se at 2.92 Å, and lies 0.5 Å off the site, and 2 S atoms have moved 1.0 Å towards the defect's site, and two S have formed a bond of 2.14 Å.", "These energies put the crystal 6 meV per atom above its competing phases of other formulas, which is within the functional's error, so it is taken as level with them, which narrows the chemical potentials' range or fixes them.", "At a charge of 0 the defect can capture an electron from the conduction-band bottom, which frees 2.67 eV. The atoms then move, by 2.5 amu^½ Å in mass-weighted distance, and give 0.51 eV to phonons, so the emission peaks at 2.16 eV. Of that relaxation, 0.21 eV is the correction for the cell's size, mostly for the ions' polarisation beyond it. The motion and its forces are only those within the cell. By the forces that set off that motion, the phonons' mean energy is 27 meV, and so the Huang–Rhys factor is 19. That makes the band 0.28 eV wide at half its height in the cold, and 0.40 eV at 300 K. The two states' parabolas cross 2.3 eV up, which is the classical barrier to capture without light. Any error in HSE06's gap passes into these energies. Stiff modes rule the phonons' mean energy, so the Huang–Rhys factor is a lower bound. In our tests in GaN, this method's emission peaks were 0.15 to 0.9 eV too low.", "With the Fermi level less than 1.46 eV below the conduction-band bottom its energy is below zero, so it would form until it had pushed the Fermi level back.", "Only the nearest neighbours are listed, so longer bonds may be left out. HSE06 often makes so wide a gap too narrow, by a few tenths of an eV or, in the widest, by over 2 eV, so levels may lie further from one edge or both than is given, and one just inside the true gap may be missed. The edges' error also passes into the formation energies of charged states, and of those with a shallow or localised carrier."]}, "run_times": {"this_property": ["Our DFT code, r²SCAN single point (10 atoms, 48 k-points): 5 s on 4 vCPUs (AMD EPYC).", "Our DFT code, HSE06 single point with band energies (10 atoms, 54 k-points, bands at 2 k-points): 95 s on 16 vCPUs (AMD EPYC).", "Our DFT code, r²SCAN single point with band energies (10 atoms, 108 k-points, bands at 4 k-points): 15 s on 4 vCPUs (AMD EPYC).", "Our DFT code, r²SCAN DFPT Γ-point phonons, permittivity and Born charges with their ground state (10 atoms, 48 k-points, further k-points of its own for the field's response): 38 s on 16 vCPUs (AMD EPYC).", "pydefect, finite-size charge corrections, 18 runs: 2 to 4 s each on 4 vCPUs (Intel Xeon), summing to 43 s.", "Its runs, timed or not, include those on the perfect crystal, and any on an element, but not those behind its hull of competing phases."]}}